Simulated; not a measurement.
{"formula": "K2CoP4O12", "space_group": "Cc", "property": "electric field gradients and quadrupole couplings", "method": {"name": "r²SCAN+U (U = 2.3 eV on Co)", "program": "dft", "known_error": "In our tests on 74 crystals, none a known magnet or with a U, 83 quadrupole couplings lay typically 10% from the measured ones, but small ones can be far off, and in four salts with nearly degenerate d orbitals Fe's Mössbauer splittings were mostly 1.6 to 3 times too large."}, "notes": ["The gradients are for atoms at rest. Vzz is the tensor's principal value of largest size. A coupling is the size of eQVzz/h, for the isotope's tabulated quadrupole moment Q (Stone, IAEA, INDC(NDS)-0833, 2021). A site's number counts its element's sites in the structure's order.", "The gradients are those of the magnetic state, whose order, uneven filling of the orbitals or slight distortion can give a site a gradient or an asymmetry that the structure's symmetry forbids. Where it makes a site's atoms differ, the largest is given. An NQR line leaves out the hyperfine field of that order, which would split it.", "The remaining notes are on the crystal's structure and ground state.", "In our tests on oxides, the gap in r²SCAN with a U missed measured ones by 0.5 eV on average, and was about as often too wide as too narrow.", "r²SCAN+U can choose the wrong magnetic order, or give one to a crystal that really has none."], "caution": "Some of these results are doubtful; see the notes after them.", "values": {"sites": {"K1": {"Vzz_1e21_V_per_m2": 1.59, "asymmetry": 0.3, "isotope": "39K", "quadrupole_coupling_size_MHz": 2.32, "highest_NQR_line_MHz": 1.18}, "K2": {"Vzz_1e21_V_per_m2": -2.5, "asymmetry": 0.8, "isotope": "39K", "quadrupole_coupling_size_MHz": 3.65, "highest_NQR_line_MHz": 2.01}, "Co": {"Vzz_1e21_V_per_m2": 9.42, "asymmetry": 0.17, "Vzz_axis": "at 60° to its shortest bond (to O)", "isotope": "59Co", "quadrupole_coupling_size_MHz": 95.6, "highest_NQR_line_MHz": 20.4}, "P1": {"Vzz_1e21_V_per_m2": -8.21, "asymmetry": 0.55}, "P2": {"Vzz_1e21_V_per_m2": -7.81, "asymmetry": 0.65}, "P3": {"Vzz_1e21_V_per_m2": -8.01, "asymmetry": 0.46}, "P4": {"Vzz_1e21_V_per_m2": -7.75, "asymmetry": 0.44}, "O1": {"Vzz_1e21_V_per_m2": 9.0, "asymmetry": 0.17, "isotope": "17O", "quadrupole_coupling_size_MHz": 5.57, "highest_NQR_line_MHz": 1.66}, "O2": {"Vzz_1e21_V_per_m2": 13.4, "asymmetry": 0.42, "isotope": "17O", "quadrupole_coupling_size_MHz": 8.29, "highest_NQR_line_MHz": 2.41}, "O3": {"Vzz_1e21_V_per_m2": 13.2, "asymmetry": 0.43, "isotope": "17O", "quadrupole_coupling_size_MHz": 8.18, "highest_NQR_line_MHz": 2.37}, "O4": {"Vzz_1e21_V_per_m2": 14.3, "asymmetry": 0.12, "isotope": "17O", "quadrupole_coupling_size_MHz": 8.87, "highest_NQR_line_MHz": 2.65}, "O5": {"Vzz_1e21_V_per_m2": 8.44, "asymmetry": 0.21, "isotope": "17O", "quadrupole_coupling_size_MHz": 5.22, "highest_NQR_line_MHz": 1.55}, "O6": {"Vzz_1e21_V_per_m2": 7.25, "asymmetry": 0.26, "isotope": "17O", "quadrupole_coupling_size_MHz": 4.49, "highest_NQR_line_MHz": 1.33}, "O7": {"Vzz_1e21_V_per_m2": 8.67, "asymmetry": 0.2, "isotope": "17O", "quadrupole_coupling_size_MHz": 5.37, "highest_NQR_line_MHz": 1.6}, "O8": {"Vzz_1e21_V_per_m2": 8.97, "asymmetry": 0.32, "isotope": "17O", "quadrupole_coupling_size_MHz": 5.55, "highest_NQR_line_MHz": 1.63}, "O9": {"Vzz_1e21_V_per_m2": 13.8, "asymmetry": 0.33, "isotope": "17O", "quadrupole_coupling_size_MHz": 8.55, "highest_NQR_line_MHz": 2.51}, "O10": {"Vzz_1e21_V_per_m2": 7.74, "asymmetry": 0.07, "isotope": "17O", "quadrupole_coupling_size_MHz": 4.79, "highest_NQR_line_MHz": 1.44}, "O11": {"Vzz_1e21_V_per_m2": 8.86, "asymmetry": 0.28, "isotope": "17O", "quadrupole_coupling_size_MHz": 5.48, "highest_NQR_line_MHz": 1.62}, "O12": {"Vzz_1e21_V_per_m2": 8.77, "asymmetry": 0.14, "isotope": "17O", "quadrupole_coupling_size_MHz": 5.43, "highest_NQR_line_MHz": 1.62}}}, "structure": {"cell": {"a": 11.153, "b": 12.596, "c": 7.635, "beta": 103.28}, "sites": [["K", "4a", 0, 0.1259, 0], ["K", "4a", 0.2036, 0.3653, 0.8429], ["Co", "4a", 0.371, 0.1545, 0.1748], ["P", "4a", 0.0344, 0.1597, 0.4956], ["P", "4a", 0.1892, 0.3108, 0.3463], ["P", "4a", 0.2626, 0.0752, 0.7612], ["P", "4a", 0.4814, 0.0782, 0.6055], ["O", "4a", 0.0041, 0.2364, 0.6284], ["O", "4a", 0.0867, 0.2204, 0.3428], ["O", "4a", 0.1038, 0.4098, 0.2634], ["O", "4a", 0.1508, 0.0902, 0.5912], ["O", "4a", 0.2433, 0.1437, 0.9122], ["O", "4a", 0.2568, 0.3396, 0.5294], ["O", "4a", 0.2608, 0.2796, 0.2105], ["O", "4a", 0.2747, 0.0421, 0.2838], ["O", "4a", 0.3762, 0.125, 0.6943], ["O", "4a", 0.4412, 0.4164, 0.8989], ["O", "4a", 0.4694, 0.0387, 0.0789], ["O", "4a", 0.4905, 0.1504, 0.4536]], "relaxed_in": "r²SCAN+U (U = 2.3 eV on Co)", "starting_structure": "a calculated one from the Materials Project"}, "ground_state": {"method": "r²SCAN+U", "program": "dft", "energy_above_hull_meV_per_atom": 5, "magnetic_order": "ferromagnetic", "kind_of_order_is_decided_in_this_method": false}, "notes_on_the_results": {"notes": ["By Löwdin's projections, Co's d orbitals hold 7.19 electrons, and dxy + dx²−y² − (dxz + dyz)/2 − dz² is +0.33, with z along the axis of Vzz. These counts move charge from anions to cations, so they compare only between sites with like neighbours, and to about 0.03 electron. A positive imbalance makes Vzz more positive, but uneven p orbitals, which aren't counted, often outweigh it.", "Where the asymmetry is near 1, Vzz's sign and axis say little.", "The remaining notes are on the crystal's structure and ground state.", "The magnetic order is undecided, since the lowest states are too close to rank with confidence.", "The gap depends on the order: in r²SCAN+U and on the same k-points, another state, with opposed spins and no net moment, has a gap that is 0.10 eV wider.", "The electrons with a U may settle in several states, and this is the lowest that a search found in this cell."]}, "run_times": {"this_property": ["r²SCAN+U single point with electric field gradients (38 atoms, 80 k-points, spin-polarised): 92 s on 16 vCPUs (AMD EPYC).", "r²SCAN+U single point (38 atoms, 80 k-points, spin-polarised): 2.5 min on 16 vCPUs (AMD EPYC).", "Together these used 64 vCPU-minutes."]}}